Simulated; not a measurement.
{"material": "amorphous Ta₀.₇B₀.₃O₂.₂ on 4H-SiC", "family": "amorphous insulators on GaN and silicon carbide", "design": {"channel": "4H-SiC", "host": "Ta", "guest": "B", "share": 0.3, "nitrogen": 0}, "what": "one periodic stack of amorphous Ta₀.₇B₀.₃O₂.₂ and 4H-SiC(0001), with two interfaces", "formula": "Ta21B9C120H24O78Si120", "method": "Quenched from the melt with the learned potential PET-MAD, and partly relaxed in r²SCAN with the channel's inner planes held. The barriers use this stack's line-up, HSE06 edges for the channel, and dielectric-dependent PBE0 edges for the vibrating glass. The channel is two mirrored halves, whose backs are capped with hydrogen and face each other across a gap.", "check_against_measurements": {"summary": "Barriers for holes were compared with 18 photoemission values from three groups, mostly of simple oxides on GaN. A change of insulator within one group's values was 0.63 eV off, against 1.03 eV for predicting no change, but among the metal oxides alone it was hardly better than predicting no change. Barriers for electrons failed the same check (1.6 eV off, no better than no change), and oxynitrides, the interface's own dipole and the other properties are unchecked.", "properties": {"barrier for holes": {"bar": "missed, with an error in a change of 0.63 eV, where 0.5 was allowed and predicting no change gives 1.03", "least_change_taken_as_resolved": "0.65 eV"}}, "failed": {"barrier for electrons": "an error in a change of 1.63 eV, against a bar of 0.50 and 1.60 for predicting no change"}}, "known_limit": "Against 12 measured cases on GaN and SiC, ten of this method's conduction edges were within about 0.8 eV, as often high as low. MgO's was about 3 eV too low, and that of an oxide of Al and Ti 1.5 eV too high. So a change in the barrier for electrons between insulators was no better than predicting none.", "caveats": ["By our own rule, a cell is partly crystallised if its cations' strongest Bragg peak is over half a perfect crystal's. Glassy ones have 0.15 to 0.4 of it, and some lie between.", "The hybrid's gaps of these glasses can miss those of real films by about 2 eV either way. Silica's is 9.9 eV against a measured 8.9 (Afanas'ev and Stesmans, 2000), and MgO's barriers on GaN are 2.3 eV for holes and 0.1 for electrons, against a measured 1.2 and 2.8 (Supardan and colleagues, 2019)."], "quench_ps": 13.8, "partly_crystallised": false, "strongest_bragg_peak_of_the_cations": 0.398, "barriers_ev": {"electrons": 0.282, "holes": 2.584}, "r2scan_gap_at_one_k_point_ev": 2.567, "largest_force_left_ev_angstrom": 0.072, "structure_from_learned_potential": {"lattice_angstrom": [[9.228, 5.328, 0.0], [-9.228, 5.328, 0.0], [0.0, 0.0, 43.852]], "sites_fractional": [["Si", 0.9967, 0.5012, 0.623], ["Si", 0.1617, 0.8388, 0.6265], ["Si", 0.0006, 0.0028, 0.6249], ["Si", 0.1688, 0.3366, 0.6256], ["Si", 0.3313, 0.6717, 0.6261], ["Si", 0.3324, 0.1689, 0.6247], ["Si", 0.4956, 0.4996, 0.6248], ["Si", 0.6599, 0.8327, 0.6228], ["Si", 0.499, 0.0061, 0.6258], ["Si", 0.6621, 0.3333, 0.6243], ["Si", 0.8251, 0.6749, 0.6273], ["Si", 0.8307, 0.1661, 0.6249], ["C", 0.1648, 0.6712, 0.6118], ["C", 0.3308, 0.0015, 0.611], ["C", 0.1664, 0.1696, 0.6105], ["C", 0.3314, 0.5053, 0.6109], ["C", 0.4952, 0.8373, 0.6108], ["C", 0.4969, 0.3344, 0.6098], ["C", 0.6606, 0.6662, 0.6099], ["C", 0.8317, 0.0002, 0.6108], ["C", 0.6665, 0.1684, 0.6102], ["C", 0.8295, 0.5055, 0.6121], ["C", 0.9953, 0.834, 0.6109], ["C", 0.9992, 0.3335, 0.6109], ["Si", 0.1669, 0.6681, 0.568], ["Si", 0.3328, 0.0002, 0.5679], ["Si", 0.1668, 0.1672, 0.5676], ["Si", 0.3331, 0.5012, 0.5678], ["Si", 0.4986, 0.8339, 0.5677], ["Si", 0.4992, 0.3333, 0.5673], ["Si", 0.6658, 0.6661, 0.5674], ["Si", 0.8334, 0.0001, 0.5676], ["Si", 0.6665, 0.1666, 0.5675], ["Si", 0.8323, 0.5016, 0.5681], ["Si", 0.999, 0.8331, 0.568], ["Si", 1.0, 0.3329, 0.5676], ["C", 0.1667, 0.5, 0.5533], ["C", 0.3333, 0.8333, 0.5533], ["C", 0.1667, 1.0, 0.5533], ["C", 0.3333, 0.3333, 0.5533], ["C", 0.5, 0.6667, 0.5533], ["C", 0.5, 0.1667, 0.5533], ["C", 0.6667, 0.5, 0.5533], ["C", 0.8333, 0.8333, 0.5533], ["C", 0.6667, 1.0, 0.5533], ["C", 0.8333, 0.3333, 0.5533], ["C", 0.0, 0.6667, 0.5533], ["C", 0.0, 0.1667, 0.5533], ["Si", 0.1667, 0.5, 0.5101], ["Si", 0.3333, 0.8333, 0.5101], ["Si", 0.1667, 1.0, 0.5101], ["Si", 0.3333, 0.3333, 0.5101], ["Si", 0.5, 0.6667, 0.5101], ["Si", 0.5, 0.1667, 0.5101], ["Si", 0.6667, 0.5, 0.5101], ["Si", 0.8333, 0.8333, 0.5101], ["Si", 0.6667, 1.0, 0.5101], ["Si", 0.8333, 0.3333, 0.5101], ["Si", 0.0, 0.6667, 0.5101], ["Si", 0.0, 0.1667, 0.5101], ["C", 0.1667, 0.6667, 0.4957], ["C", 0.3333, 0.0, 0.4957], ["C", 0.1667, 0.1667, 0.4957], ["C", 0.3333, 0.5, 0.4957], ["C", 0.5, 0.8333, 0.4957], ["C", 0.5, 0.3333, 0.4957], ["C", 0.6667, 0.6667, 0.4957], ["C", 0.8333, 0.0, 0.4957], ["C", 0.6667, 0.1667, 0.4957], ["C", 0.8333, 0.5, 0.4957], ["C", 0.0, 0.8333, 0.4957], ["C", 0.0, 0.3333, 0.4957], ["Si", 0.1667, 0.6667, 0.4527], ["Si", 0.3333, 0.0, 0.4527], ["Si", 0.1667, 0.1667, 0.4527], ["Si", 0.3333, 0.5, 0.4527], ["Si", 0.5, 0.8333, 0.4527], ["Si", 0.5, 0.3333, 0.4527], ["Si", 0.6667, 0.6667, 0.4527], ["Si", 0.8333, 0.0, 0.4527], ["Si", 0.6667, 0.1667, 0.4527], ["Si", 0.8333, 0.5, 0.4527], ["Si", 0.0, 0.8333, 0.4527], ["Si", 0.0, 0.3333, 0.4527], ["C", 1.0, 0.5, 0.4384], ["C", 0.1667, 0.8333, 0.4384], ["C", 0.0, 0.0, 0.4384], ["C", 0.1667, 0.3333, 0.4384], ["C", 0.3333, 0.6667, 0.4384], ["C", 0.3333, 0.1667, 0.4384], ["C", 0.5, 0.5, 0.4384], ["C", 0.6667, 0.8333, 0.4384], ["C", 0.5, 1.0, 0.4384], ["C", 0.6667, 0.3333, 0.4384], ["C", 0.8333, 0.6667, 0.4384], ["C", 0.8333, 0.1667, 0.4384], ["Si", 1.0, 0.5, 0.3953], ["Si", 0.1667, 0.8333, 0.3953], ["Si", 0.0, 0.0, 0.3953], ["Si", 0.1667, 0.3333, 0.3953], ["Si", 0.3333, 0.6667, 0.3953], ["Si", 0.3333, 0.1667, 0.3953], ["Si", 0.5, 0.5, 0.3953], ["Si", 0.6667, 0.8333, 0.3953], ["Si", 0.5, 1.0, 0.3953], ["Si", 0.6667, 0.3333, 0.3953], ["Si", 0.8333, 0.6667, 0.3953], ["Si", 0.8333, 0.1667, 0.3953], ["C", 0.1667, 0.6667, 0.3809], ["C", 0.3333, 0.0, 0.3809], ["C", 0.1667, 0.1667, 0.3809], ["C", 0.3333, 0.5, 0.3809], ["C", 0.5, 0.8333, 0.3809], ["C", 0.5, 0.3333, 0.3809], ["C", 0.6667, 0.6667, 0.3809], ["C", 0.8333, 0.0, 0.3809], ["C", 0.6667, 0.1667, 0.3809], ["C", 0.8333, 0.5, 0.3809], ["C", 0.0, 0.8333, 0.3809], ["C", 0.0, 0.3333, 0.3809], ["H", 0.1667, 0.6667, 0.3565], ["H", 0.3333, 0.0, 0.3565], ["H", 0.1667, 0.1667, 0.3565], ["H", 0.3333, 0.5, 0.3565], ["H", 0.5, 0.8333, 0.3565], ["H", 0.5, 0.3333, 0.3565], ["H", 0.6667, 0.6667, 0.3565], ["H", 0.8333, 0.0, 0.3565], ["H", 0.6667, 0.1667, 0.3565], ["H", 0.8333, 0.5, 0.3565], ["H", 0.0, 0.8333, 0.3565], ["H", 0.0, 0.3333, 0.3565], ["Si", 0.0029, 0.5053, 0.9997], ["Si", 0.1704, 0.8385, 0.0004], ["Si", 0.0033, 0.0068, 0.9992], ["Si", 0.1714, 0.3413, 0.0007], ["Si", 0.3382, 0.6679, 0.0011], ["Si", 0.3323, 0.1652, 0.0011], ["Si", 0.5028, 0.4938, 0.9981], ["Si", 0.6684, 0.838, 0.9999], ["Si", 0.5019, 0.0018, 0.002], ["Si", 0.6642, 0.335, 0.9993], ["Si", 0.8383, 0.6693, 0.999], ["Si", 0.839, 0.1711, 0.0001], ["C", 0.1704, 0.6703, 0.0143], ["C", 0.3349, 0.0011, 0.0155], ["C", 0.1682, 0.1714, 0.0146], ["C", 0.3404, 0.502, 0.0142], ["C", 0.5024, 0.835, 0.0151], ["C", 0.4996, 0.3316, 0.0151], ["C", 0.668, 0.6671, 0.0119], ["C", 0.8353, 0.0023, 0.0143], ["C", 0.6705, 0.1708, 0.0136], ["C", 0.8335, 0.5008, 0.0138], ["C", 0.002, 0.8378, 0.0138], ["C", 0.0034, 0.339, 0.0146], ["Si", 0.1672, 0.6673, 0.0574], ["Si", 0.3333, 0.9999, 0.058], ["Si", 0.1667, 0.1675, 0.0574], ["Si", 0.3349, 0.4999, 0.0573], ["Si", 0.5004, 0.8334, 0.0578], ["Si", 0.4998, 0.3332, 0.0576], ["Si", 0.6667, 0.6664, 0.0564], ["Si", 0.8338, 0.0003, 0.0573], ["Si", 0.6677, 0.168, 0.0572], ["Si", 0.8332, 0.5, 0.057], ["Si", 0.0001, 0.8342, 0.0571], ["Si", 0.0005, 0.3345, 0.0574], ["C", 0.1667, 0.5, 0.0716], ["C", 0.3333, 0.8333, 0.0716], ["C", 0.1667, 1.0, 0.0716], ["C", 0.3333, 0.3333, 0.0716], ["C", 0.5, 0.6667, 0.0716], ["C", 0.5, 0.1667, 0.0716], ["C", 0.6667, 0.5, 0.0716], ["C", 0.8333, 0.8333, 0.0716], ["C", 0.6667, 1.0, 0.0716], ["C", 0.8333, 0.3333, 0.0716], ["C", 0.0, 0.6667, 0.0716], ["C", 0.0, 0.1667, 0.0716], ["Si", 0.1667, 0.5, 0.1148], ["Si", 0.3333, 0.8333, 0.1148], ["Si", 0.1667, 1.0, 0.1148], ["Si", 0.3333, 0.3333, 0.1148], ["Si", 0.5, 0.6667, 0.1148], ["Si", 0.5, 0.1667, 0.1148], ["Si", 0.6667, 0.5, 0.1148], ["Si", 0.8333, 0.8333, 0.1148], ["Si", 0.6667, 1.0, 0.1148], ["Si", 0.8333, 0.3333, 0.1148], ["Si", 0.0, 0.6667, 0.1148], ["Si", 0.0, 0.1667, 0.1148], ["C", 0.1667, 0.6667, 0.1292], ["C", 0.3333, 0.0, 0.1292], ["C", 0.1667, 0.1667, 0.1292], ["C", 0.3333, 0.5, 0.1292], ["C", 0.5, 0.8333, 0.1292], ["C", 0.5, 0.3333, 0.1292], ["C", 0.6667, 0.6667, 0.1292], ["C", 0.8333, 0.0, 0.1292], ["C", 0.6667, 0.1667, 0.1292], ["C", 0.8333, 0.5, 0.1292], ["C", 0.0, 0.8333, 0.1292], ["C", 0.0, 0.3333, 0.1292], ["Si", 0.1667, 0.6667, 0.1723], ["Si", 0.3333, 0.0, 0.1723], ["Si", 0.1667, 0.1667, 0.1723], ["Si", 0.3333, 0.5, 0.1723], ["Si", 0.5, 0.8333, 0.1723], ["Si", 0.5, 0.3333, 0.1723], ["Si", 0.6667, 0.6667, 0.1723], ["Si", 0.8333, 0.0, 0.1723], ["Si", 0.6667, 0.1667, 0.1723], ["Si", 0.8333, 0.5, 0.1723], ["Si", 0.0, 0.8333, 0.1723], ["Si", 0.0, 0.3333, 0.1723], ["C", 1.0, 0.5, 0.1865], ["C", 0.1667, 0.8333, 0.1865], ["C", 0.0, 0.0, 0.1865], ["C", 0.1667, 0.3333, 0.1865], ["C", 0.3333, 0.6667, 0.1865], ["C", 0.3333, 0.1667, 0.1865], ["C", 0.5, 0.5, 0.1865], ["C", 0.6667, 0.8333, 0.1865], ["C", 0.5, 1.0, 0.1865], ["C", 0.6667, 0.3333, 0.1865], ["C", 0.8333, 0.6667, 0.1865], ["C", 0.8333, 0.1667, 0.1865], ["Si", 1.0, 0.5, 0.2297], ["Si", 0.1667, 0.8333, 0.2297], ["Si", 0.0, 0.0, 0.2297], ["Si", 0.1667, 0.3333, 0.2297], ["Si", 0.3333, 0.6667, 0.2297], ["Si", 0.3333, 0.1667, 0.2297], ["Si", 0.5, 0.5, 0.2297], ["Si", 0.6667, 0.8333, 0.2297], ["Si", 0.5, 1.0, 0.2297], ["Si", 0.6667, 0.3333, 0.2297], ["Si", 0.8333, 0.6667, 0.2297], ["Si", 0.8333, 0.1667, 0.2297], ["C", 0.1667, 0.6667, 0.2441], ["C", 0.3333, 0.0, 0.2441], ["C", 0.1667, 0.1667, 0.2441], ["C", 0.3333, 0.5, 0.2441], ["C", 0.5, 0.8333, 0.2441], ["C", 0.5, 0.3333, 0.2441], ["C", 0.6667, 0.6667, 0.2441], ["C", 0.8333, 0.0, 0.2441], ["C", 0.6667, 0.1667, 0.2441], ["C", 0.8333, 0.5, 0.2441], ["C", 0.0, 0.8333, 0.2441], ["C", 0.0, 0.3333, 0.2441], ["H", 0.1667, 0.6667, 0.2685], ["H", 0.3333, 0.0, 0.2685], ["H", 0.1667, 0.1667, 0.2685], ["H", 0.3333, 0.5, 0.2685], ["H", 0.5, 0.8333, 0.2685], ["H", 0.5, 0.3333, 0.2685], ["H", 0.6667, 0.6667, 0.2685], ["H", 0.8333, 0.0, 0.2685], ["H", 0.6667, 0.1667, 0.2685], ["H", 0.8333, 0.5, 0.2685], ["H", 0.0, 0.8333, 0.2685], ["H", 0.0, 0.3333, 0.2685], ["O", 0.4812, 0.4452, 0.7671], ["Ta", 0.7826, 0.143, 0.8713], ["Ta", 0.2098, 0.032, 0.9295], ["O", 0.6417, 0.3375, 0.962], ["O", 0.667, 0.2076, 0.8871], ["O", 0.644, 0.8219, 0.6595], ["O", 0.3284, 0.0254, 0.7088], ["O", 0.1622, 0.9601, 0.8247], ["Ta", 0.4669, 0.1835, 0.8827], ["O", 0.9175, 0.5915, 0.897], ["O", 0.5292, 0.234, 0.7818], ["O", 0.0134, 0.5282, 0.9626], ["O", 0.9972, 0.4916, 0.6601], ["O", 0.7124, 0.6596, 0.7287], ["Ta", 0.0784, 0.0789, 0.8102], ["Ta", 0.2426, 0.5511, 0.9285], ["O", 0.2423, 0.755, 0.8055], ["Ta", 0.9662, 0.4367, 0.7], ["O", 0.6666, 0.5086, 0.8129], ["O", 0.4842, 0.316, 0.7098], ["O", 0.1905, 0.3412, 0.6625], ["Ta", 0.2588, 0.8734, 0.839], ["O", 0.896, 0.676, 0.8478], ["O", 0.8044, 0.9993, 0.7024], ["Ta", 0.9101, 0.7018, 0.7414], ["O", 0.8296, 0.1631, 0.6621], ["O", 0.668, 0.8525, 0.9629], ["O", 0.0447, 0.8588, 0.9169], ["O", 0.3717, 0.5042, 0.7177], ["O", 0.1675, 0.8475, 0.9629], ["B", 0.0209, 0.374, 0.8255], ["O", 0.401, 0.0173, 0.9194], ["Ta", 0.7411, 0.8022, 0.6936], ["O", 0.1285, 0.4948, 0.8387], ["O", 0.118, 0.2104, 0.8374], ["O", 0.1847, 0.1689, 0.7093], ["O", 0.8759, 0.1096, 0.9028], ["B", 0.4819, 0.9752, 0.9356], ["O", 0.0124, 0.0065, 0.6619], ["O", 0.266, 0.0771, 0.8865], ["O", 0.3912, 0.6041, 0.9], ["O", 0.6424, 0.6877, 0.8512], ["Ta", 0.7002, 0.2908, 0.7538], ["B", 0.635, 0.8535, 0.9335], ["O", 0.3468, 0.6578, 0.9642], ["Ta", 0.5274, 0.1762, 0.6921], ["O", 0.332, 0.6825, 0.6644], ["Ta", 0.7957, 0.7218, 0.8178], ["Ta", 0.5347, 0.6291, 0.7553], ["O", 0.1639, 0.1773, 0.9192], ["O", 0.6635, 0.9553, 0.8595], ["O", 0.9659, 0.6076, 0.7142], ["O", 0.8632, 0.1787, 0.9633], ["Ta", 0.1328, 0.9819, 0.694], ["O", 0.7635, 0.3419, 0.7112], ["Ta", 0.3426, 0.6793, 0.7072], ["B", 0.9491, 0.2375, 0.779], ["O", 0.1854, 0.6806, 0.9193], ["Ta", 0.5574, 0.756, 0.8759], ["O", 0.338, 0.0027, 0.7643], ["B", 0.3801, 0.1303, 0.7769], ["B", 0.549, 0.3715, 0.9461], ["O", 0.9539, 0.2523, 0.7081], ["Ta", 0.0076, 0.6789, 0.935], ["O", 0.1538, 0.8554, 0.6634], ["O", 0.6461, 0.316, 0.6607], ["O", 0.8943, 0.9264, 0.8248], ["O", 0.6607, 0.733, 0.7865], ["O", 0.1542, 0.5301, 0.7172], ["O", 0.5107, 0.3216, 0.9166], ["O", 0.3256, 0.8186, 0.7283], ["O", 0.5532, 0.7591, 0.7175], ["O", 0.4711, 0.2932, 0.8489], ["O", 0.482, 0.4841, 0.6617], ["Ta", 0.3378, 0.3479, 0.6916], ["O", 0.5036, 0.0249, 0.6629], ["O", 0.1711, 0.3608, 0.9632], ["O", 0.8038, 0.6992, 0.6638], ["O", 0.1267, 0.8686, 0.7341], ["O", 0.8955, 0.2765, 0.8404], ["O", 0.577, 0.1204, 0.7293], ["O", 0.0779, 0.3802, 0.9132], ["O", 0.3736, 0.6381, 0.773], ["Ta", 0.4722, 0.3785, 0.8098], ["O", 0.4372, 0.0234, 0.8527], ["O", 0.5051, 0.4619, 0.9606], ["O", 0.8581, 0.6664, 0.9619], ["O", 0.7959, 0.4913, 0.7593], ["O", 0.9861, 0.1344, 0.7778], ["O", 0.0386, 0.3666, 0.7946], ["O", 0.504, 0.0007, 0.9654], ["O", 0.4041, 0.7388, 0.8461], ["O", 0.0177, 0.0327, 0.9621], ["O", 0.2954, 0.1812, 0.7907], ["B", 0.2845, 0.9273, 0.7358], ["O", 0.1261, 0.7436, 0.8672], ["O", 0.6788, 0.7952, 0.9113], ["Ta", 0.0166, 0.2027, 0.9353], ["Ta", 0.2995, 0.6112, 0.8148], ["O", 0.5483, 0.9069, 0.921], ["O", 0.3789, 0.4815, 0.8209], ["O", 0.8211, 0.2245, 0.7685], ["O", 0.9338, 0.8614, 0.7119], ["B", 0.9769, 0.6682, 0.8706], ["B", 0.8652, 0.1348, 0.6908], ["O", 0.3355, 0.1703, 0.6625], ["O", 0.323, 0.1489, 0.9644], ["O", 0.9245, 0.7524, 0.7835]]}, "structure_after_r2scan": {"lattice_angstrom": [[9.228, 5.328, 0.0], [-9.228, 5.328, 0.0], [0.0, 0.0, 43.852]], "sites_fractional": [["Si", 0.9966, 0.498, 0.6229], ["Si", 0.1624, 0.8351, 0.626], ["Si", 0.0011, 0.9993, 0.6249], ["Si", 0.169, 0.3334, 0.6253], ["Si", 0.3321, 0.6679, 0.6254], ["Si", 0.3325, 0.1652, 0.6242], ["Si", 0.4962, 0.4962, 0.6245], ["Si", 0.6608, 0.8298, 0.623], ["Si", 0.4991, 0.0021, 0.6253], ["Si", 0.6624, 0.3297, 0.6243], ["Si", 0.8259, 0.6705, 0.6266], ["Si", 0.8318, 0.1632, 0.6252], ["C", 0.165, 0.6678, 0.6117], ["C", 0.3311, 0.9984, 0.6108], ["C", 0.1662, 0.1665, 0.6105], ["C", 0.3319, 0.5019, 0.6108], ["C", 0.4962, 0.8343, 0.6107], ["C", 0.4978, 0.3315, 0.6098], ["C", 0.6612, 0.6636, 0.6099], ["C", 0.8322, 0.9977, 0.6111], ["C", 0.6674, 0.1656, 0.6104], ["C", 0.8295, 0.5019, 0.612], ["C", 0.9961, 0.8312, 0.6108], ["C", 0.9994, 0.331, 0.611], ["Si", 0.1668, 0.6675, 0.5679], ["Si", 0.3328, 0.9996, 0.5677], ["Si", 0.1667, 0.1666, 0.5676], ["Si", 0.3332, 0.5006, 0.5677], ["Si", 0.4989, 0.8334, 0.5676], ["Si", 0.4994, 0.3328, 0.5673], ["Si", 0.6658, 0.6656, 0.5674], ["Si", 0.8334, 0.9997, 0.5677], ["Si", 0.6668, 0.1662, 0.5676], ["Si", 0.8322, 0.5008, 0.568], ["Si", 0.9991, 0.8326, 0.5679], ["Si", 1.0, 0.3323, 0.5677], ["C", 0.1667, 0.5, 0.5533], ["C", 0.3333, 0.8333, 0.5533], ["C", 0.1667, 1.0, 0.5533], ["C", 0.3333, 0.3333, 0.5533], ["C", 0.5, 0.6667, 0.5533], ["C", 0.5, 0.1667, 0.5533], ["C", 0.6667, 0.5, 0.5533], ["C", 0.8333, 0.8333, 0.5533], ["C", 0.6667, 1.0, 0.5533], ["C", 0.8333, 0.3333, 0.5533], ["C", 0.0, 0.6667, 0.5533], ["C", 0.0, 0.1667, 0.5533], ["Si", 0.1667, 0.5, 0.5101], ["Si", 0.3333, 0.8333, 0.5101], ["Si", 0.1667, 1.0, 0.5101], ["Si", 0.3333, 0.3333, 0.5101], ["Si", 0.5, 0.6667, 0.5101], ["Si", 0.5, 0.1667, 0.5101], ["Si", 0.6667, 0.5, 0.5101], ["Si", 0.8333, 0.8333, 0.5101], ["Si", 0.6667, 1.0, 0.5101], ["Si", 0.8333, 0.3333, 0.5101], ["Si", 0.0, 0.6667, 0.5101], ["Si", 0.0, 0.1667, 0.5101], ["C", 0.1667, 0.6667, 0.4957], ["C", 0.3333, 0.0, 0.4957], ["C", 0.1667, 0.1667, 0.4957], ["C", 0.3333, 0.5, 0.4957], ["C", 0.5, 0.8333, 0.4957], ["C", 0.5, 0.3333, 0.4957], ["C", 0.6667, 0.6667, 0.4957], ["C", 0.8333, 0.0, 0.4957], ["C", 0.6667, 0.1667, 0.4957], ["C", 0.8333, 0.5, 0.4957], ["C", 0.0, 0.8333, 0.4957], ["C", 0.0, 0.3333, 0.4957], ["Si", 0.1667, 0.6667, 0.4527], ["Si", 0.3333, 0.0, 0.4527], ["Si", 0.1667, 0.1667, 0.4527], ["Si", 0.3333, 0.5, 0.4527], ["Si", 0.5, 0.8333, 0.4527], ["Si", 0.5, 0.3333, 0.4527], ["Si", 0.6667, 0.6667, 0.4527], ["Si", 0.8333, 0.0, 0.4527], ["Si", 0.6667, 0.1667, 0.4527], ["Si", 0.8333, 0.5, 0.4527], ["Si", 0.0, 0.8333, 0.4527], ["Si", 0.0, 0.3333, 0.4527], ["C", 1.0, 0.5, 0.4384], ["C", 0.1667, 0.8333, 0.4384], ["C", 0.0, 0.0, 0.4384], ["C", 0.1667, 0.3333, 0.4384], ["C", 0.3333, 0.6667, 0.4384], ["C", 0.3333, 0.1667, 0.4384], ["C", 0.5, 0.5, 0.4384], ["C", 0.6667, 0.8333, 0.4384], ["C", 0.5, 1.0, 0.4384], ["C", 0.6667, 0.3333, 0.4384], ["C", 0.8333, 0.6667, 0.4384], ["C", 0.8333, 0.1667, 0.4384], ["Si", 1.0, 0.5, 0.3953], ["Si", 0.1667, 0.8333, 0.3953], ["Si", 0.0, 0.0, 0.3953], ["Si", 0.1667, 0.3333, 0.3953], ["Si", 0.3333, 0.6667, 0.3953], ["Si", 0.3333, 0.1667, 0.3953], ["Si", 0.5, 0.5, 0.3953], ["Si", 0.6667, 0.8333, 0.3953], ["Si", 0.5, 1.0, 0.3953], ["Si", 0.6667, 0.3333, 0.3953], ["Si", 0.8333, 0.6667, 0.3953], ["Si", 0.8333, 0.1667, 0.3953], ["C", 0.1667, 0.6667, 0.3809], ["C", 0.3333, 0.0, 0.3809], ["C", 0.1667, 0.1667, 0.3809], ["C", 0.3333, 0.5, 0.3809], ["C", 0.5, 0.8333, 0.3809], ["C", 0.5, 0.3333, 0.3809], ["C", 0.6667, 0.6667, 0.3809], ["C", 0.8333, 0.0, 0.3809], ["C", 0.6667, 0.1667, 0.3809], ["C", 0.8333, 0.5, 0.3809], ["C", 0.0, 0.8333, 0.3809], ["C", 0.0, 0.3333, 0.3809], ["H", 0.1667, 0.6667, 0.3565], ["H", 0.3333, 0.0, 0.3565], ["H", 0.1667, 0.1667, 0.3565], ["H", 0.3333, 0.5, 0.3565], ["H", 0.5, 0.8333, 0.3565], ["H", 0.5, 0.3333, 0.3565], ["H", 0.6667, 0.6667, 0.3565], ["H", 0.8333, 0.0, 0.3565], ["H", 0.6667, 0.1667, 0.3565], ["H", 0.8333, 0.5, 0.3565], ["H", 0.0, 0.8333, 0.3565], ["H", 0.0, 0.3333, 0.3565], ["Si", 0.0022, 0.5032, 1.0], ["Si", 0.1697, 0.8361, 0.0006], ["Si", 0.0028, 0.0045, 0.9993], ["Si", 0.1704, 0.3388, 0.0007], ["Si", 0.3373, 0.6658, 0.001], ["Si", 0.3319, 0.1633, 0.0012], ["Si", 0.5023, 0.4917, 0.9979], ["Si", 0.6675, 0.8356, 0.9997], ["Si", 0.5017, 0.0002, 0.0018], ["Si", 0.6642, 0.3332, 0.9996], ["Si", 0.8375, 0.6673, 0.9993], ["Si", 0.838, 0.1687, 0.0003], ["C", 0.17, 0.6685, 0.0143], ["C", 0.3348, 0.9994, 0.0153], ["C", 0.1678, 0.1697, 0.0145], ["C", 0.3397, 0.5, 0.014], ["C", 0.5018, 0.8332, 0.0149], ["C", 0.4991, 0.3299, 0.015], ["C", 0.6674, 0.6654, 0.0117], ["C", 0.8344, 1.0, 0.0141], ["C", 0.67, 0.1689, 0.0136], ["C", 0.8332, 0.4993, 0.0139], ["C", 0.0016, 0.836, 0.0138], ["C", 0.0025, 0.3369, 0.0145], ["Si", 0.1672, 0.6671, 0.0574], ["Si", 0.3332, 0.9996, 0.0579], ["Si", 0.1667, 0.1673, 0.0574], ["Si", 0.3349, 0.4995, 0.0572], ["Si", 0.5001, 0.833, 0.0577], ["Si", 0.4996, 0.3328, 0.0575], ["Si", 0.6664, 0.666, 0.0564], ["Si", 0.8336, 0.9998, 0.0572], ["Si", 0.6676, 0.1676, 0.0572], ["Si", 0.8331, 0.4995, 0.0571], ["Si", 1.0, 0.8339, 0.0571], ["Si", 0.0003, 0.3341, 0.0574], ["C", 0.1667, 0.5, 0.0716], ["C", 0.3333, 0.8333, 0.0716], ["C", 0.1667, 1.0, 0.0716], ["C", 0.3333, 0.3333, 0.0716], ["C", 0.5, 0.6667, 0.0716], ["C", 0.5, 0.1667, 0.0716], ["C", 0.6667, 0.5, 0.0716], ["C", 0.8333, 0.8333, 0.0716], ["C", 0.6667, 1.0, 0.0716], ["C", 0.8333, 0.3333, 0.0716], ["C", 0.0, 0.6667, 0.0716], ["C", 0.0, 0.1667, 0.0716], ["Si", 0.1667, 0.5, 0.1148], ["Si", 0.3333, 0.8333, 0.1148], ["Si", 0.1667, 1.0, 0.1148], ["Si", 0.3333, 0.3333, 0.1148], ["Si", 0.5, 0.6667, 0.1148], ["Si", 0.5, 0.1667, 0.1148], ["Si", 0.6667, 0.5, 0.1148], ["Si", 0.8333, 0.8333, 0.1148], ["Si", 0.6667, 1.0, 0.1148], ["Si", 0.8333, 0.3333, 0.1148], ["Si", 0.0, 0.6667, 0.1148], ["Si", 0.0, 0.1667, 0.1148], ["C", 0.1667, 0.6667, 0.1292], ["C", 0.3333, 0.0, 0.1292], ["C", 0.1667, 0.1667, 0.1292], ["C", 0.3333, 0.5, 0.1292], ["C", 0.5, 0.8333, 0.1292], ["C", 0.5, 0.3333, 0.1292], ["C", 0.6667, 0.6667, 0.1292], ["C", 0.8333, 0.0, 0.1292], ["C", 0.6667, 0.1667, 0.1292], ["C", 0.8333, 0.5, 0.1292], ["C", 0.0, 0.8333, 0.1292], ["C", 0.0, 0.3333, 0.1292], ["Si", 0.1667, 0.6667, 0.1723], ["Si", 0.3333, 0.0, 0.1723], ["Si", 0.1667, 0.1667, 0.1723], ["Si", 0.3333, 0.5, 0.1723], ["Si", 0.5, 0.8333, 0.1723], ["Si", 0.5, 0.3333, 0.1723], ["Si", 0.6667, 0.6667, 0.1723], ["Si", 0.8333, 0.0, 0.1723], ["Si", 0.6667, 0.1667, 0.1723], ["Si", 0.8333, 0.5, 0.1723], ["Si", 0.0, 0.8333, 0.1723], ["Si", 0.0, 0.3333, 0.1723], ["C", 1.0, 0.5, 0.1865], ["C", 0.1667, 0.8333, 0.1865], ["C", 0.0, 0.0, 0.1865], ["C", 0.1667, 0.3333, 0.1865], ["C", 0.3333, 0.6667, 0.1865], ["C", 0.3333, 0.1667, 0.1865], ["C", 0.5, 0.5, 0.1865], ["C", 0.6667, 0.8333, 0.1865], ["C", 0.5, 1.0, 0.1865], ["C", 0.6667, 0.3333, 0.1865], ["C", 0.8333, 0.6667, 0.1865], ["C", 0.8333, 0.1667, 0.1865], ["Si", 1.0, 0.5, 0.2297], ["Si", 0.1667, 0.8333, 0.2297], ["Si", 0.0, 0.0, 0.2297], ["Si", 0.1667, 0.3333, 0.2297], ["Si", 0.3333, 0.6667, 0.2297], ["Si", 0.3333, 0.1667, 0.2297], ["Si", 0.5, 0.5, 0.2297], ["Si", 0.6667, 0.8333, 0.2297], ["Si", 0.5, 1.0, 0.2297], ["Si", 0.6667, 0.3333, 0.2297], ["Si", 0.8333, 0.6667, 0.2297], ["Si", 0.8333, 0.1667, 0.2297], ["C", 0.1667, 0.6667, 0.2441], ["C", 0.3333, 0.0, 0.2441], ["C", 0.1667, 0.1667, 0.2441], ["C", 0.3333, 0.5, 0.2441], ["C", 0.5, 0.8333, 0.2441], ["C", 0.5, 0.3333, 0.2441], ["C", 0.6667, 0.6667, 0.2441], ["C", 0.8333, 0.0, 0.2441], ["C", 0.6667, 0.1667, 0.2441], ["C", 0.8333, 0.5, 0.2441], ["C", 0.0, 0.8333, 0.2441], ["C", 0.0, 0.3333, 0.2441], ["H", 0.1667, 0.6667, 0.2685], ["H", 0.3333, 0.0, 0.2685], ["H", 0.1667, 0.1667, 0.2685], ["H", 0.3333, 0.5, 0.2685], ["H", 0.5, 0.8333, 0.2685], ["H", 0.5, 0.3333, 0.2685], ["H", 0.6667, 0.6667, 0.2685], ["H", 0.8333, 0.0, 0.2685], ["H", 0.6667, 0.1667, 0.2685], ["H", 0.8333, 0.5, 0.2685], ["H", 0.0, 0.8333, 0.2685], ["H", 0.0, 0.3333, 0.2685], ["O", 0.4854, 0.4306, 0.7665], ["Ta", 0.7785, 0.1247, 0.8707], ["Ta", 0.2064, 0.028, 0.9301], ["O", 0.643, 0.3356, 0.9622], ["O", 0.666, 0.1932, 0.8862], ["O", 0.6446, 0.815, 0.6598], ["O", 0.3306, 0.0172, 0.7088], ["O", 0.1644, 0.9385, 0.8238], ["Ta", 0.4658, 0.1729, 0.8831], ["O", 0.9144, 0.5848, 0.8977], ["O", 0.5355, 0.2193, 0.782], ["O", 0.0132, 0.5247, 0.9626], ["O", 0.9941, 0.4892, 0.6601], ["O", 0.7178, 0.649, 0.7289], ["Ta", 0.0783, 0.0554, 0.8094], ["Ta", 0.2362, 0.543, 0.929], ["O", 0.2359, 0.7308, 0.8044], ["Ta", 0.969, 0.4247, 0.6993], ["O", 0.6663, 0.4935, 0.8124], ["O", 0.4841, 0.3058, 0.7092], ["O", 0.1896, 0.3354, 0.6624], ["Ta", 0.259, 0.8502, 0.8386], ["O", 0.8935, 0.6592, 0.8474], ["O", 0.8088, 0.9891, 0.7018], ["Ta", 0.9161, 0.6917, 0.7414], ["O", 0.8343, 0.1614, 0.6628], ["O", 0.6682, 0.8486, 0.9626], ["O", 0.0447, 0.8544, 0.9165], ["O", 0.3762, 0.4931, 0.7177], ["O", 0.1663, 0.8433, 0.9629], ["B", 0.0222, 0.3516, 0.8254], ["O", 0.3954, 0.008, 0.9196], ["Ta", 0.7433, 0.7917, 0.693], ["O", 0.1264, 0.4721, 0.8392], ["O", 0.1251, 0.1906, 0.836], ["O", 0.1852, 0.1597, 0.7091], ["O", 0.8717, 0.0963, 0.9028], ["B", 0.478, 0.9673, 0.9359], ["O", 0.0123, 0.9988, 0.6621], ["O", 0.2663, 0.077, 0.8872], ["O", 0.3833, 0.5905, 0.9001], ["O", 0.6398, 0.6716, 0.8514], ["Ta", 0.7079, 0.2793, 0.7541], ["B", 0.629, 0.8434, 0.9335], ["O", 0.3441, 0.6551, 0.9639], ["Ta", 0.5288, 0.168, 0.6916], ["O", 0.3351, 0.6756, 0.6638], ["Ta", 0.7932, 0.7053, 0.8175], ["Ta", 0.536, 0.6141, 0.7546], ["O", 0.1614, 0.1735, 0.9188], ["O", 0.6565, 0.9361, 0.8596], ["O", 0.9783, 0.5965, 0.7163], ["O", 0.8618, 0.1748, 0.9633], ["Ta", 0.1339, 0.973, 0.6938], ["O", 0.7696, 0.3369, 0.7116], ["Ta", 0.3453, 0.6683, 0.7062], ["B", 0.9553, 0.2206, 0.7786], ["O", 0.1829, 0.675, 0.9193], ["Ta", 0.5504, 0.7373, 0.8754], ["O", 0.3472, 0.9878, 0.7639], ["B", 0.3873, 0.1146, 0.7768], ["B", 0.5498, 0.3676, 0.9461], ["O", 0.9557, 0.2405, 0.7092], ["Ta", 0.0055, 0.6749, 0.9354], ["O", 0.1554, 0.8489, 0.6632], ["O", 0.648, 0.31, 0.6609], ["O", 0.8937, 0.9111, 0.8253], ["O", 0.6599, 0.7177, 0.7866], ["O", 0.1595, 0.5149, 0.7154], ["O", 0.5122, 0.3146, 0.9166], ["O", 0.325, 0.8062, 0.7269], ["O", 0.556, 0.7467, 0.7173], ["O", 0.4763, 0.2786, 0.8482], ["O", 0.4822, 0.4774, 0.6615], ["Ta", 0.3377, 0.338, 0.6908], ["O", 0.5027, 0.0168, 0.6625], ["O", 0.1694, 0.3558, 0.963], ["O", 0.8044, 0.6899, 0.6635], ["O", 0.1302, 0.8621, 0.7347], ["O", 0.8957, 0.249, 0.8389], ["O", 0.5833, 0.113, 0.7284], ["O", 0.0695, 0.3733, 0.9132], ["O", 0.3731, 0.6192, 0.7724], ["Ta", 0.4715, 0.3612, 0.8092], ["O", 0.4299, 0.0045, 0.8543], ["O", 0.5048, 0.4577, 0.9603], ["O", 0.8571, 0.6638, 0.962], ["O", 0.8028, 0.4787, 0.76], ["O", 0.9917, 0.1167, 0.7769], ["O", 0.0465, 0.3493, 0.7944], ["O", 0.5062, 0.0011, 0.9652], ["O", 0.3975, 0.7198, 0.8451], ["O", 0.0174, 0.0282, 0.962], ["O", 0.3004, 0.1635, 0.7901], ["B", 0.2875, 0.9164, 0.7352], ["O", 0.1226, 0.7247, 0.8666], ["O", 0.6701, 0.7822, 0.9112], ["Ta", 0.0126, 0.1971, 0.9352], ["Ta", 0.2933, 0.589, 0.8136], ["O", 0.5415, 0.8966, 0.9213], ["O", 0.3786, 0.464, 0.8202], ["O", 0.8272, 0.2096, 0.7686], ["O", 0.9363, 0.8472, 0.7112], ["B", 0.9737, 0.6541, 0.8706], ["B", 0.8688, 0.1264, 0.691], ["O", 0.3347, 0.1638, 0.6622], ["O", 0.3223, 0.1468, 0.9643], ["O", 0.9254, 0.7419, 0.7835]]}, "definitions": "The barrier for holes is the channel's valence edge less the insulator's, and that for electrons is the insulator's conduction edge less the channel's. By our own rule, the glass's valence edge passes over one filled level for every 20 anions, which in oxides usually puts it 0.2 to 0.7 eV under the highest, and with nitrogen can put it further. Its conduction edge passes over up to as many empty levels that are spread over fewer than ten atoms.", "run_times": ["r²SCAN and HSE06 on the channel's crystal (8 atoms): 8 s on 16 vCPUs (Intel Xeon).", "melt, quench and vibrations of the glass with PET-MAD, 6 runs (96 atoms): 1,229 to 2,830 s each on 4 vCPUs (AMD EPYC, Intel Xeon).", "r²SCAN relaxation of the glass in the DFT code, 6 runs (96 atoms): 150 to 1,438 s each on 16 vCPUs (AMD EPYC, Intel Xeon).", "levels of the glass in the DFT code, once with HSE06 and twice with dielectric-dependent PBE0, 6 runs (96 atoms): 156 to 413 s each on 16 vCPUs (AMD EPYC, Intel Xeon).", "melt and quench of the insulator on the channel with PET-MAD, 10 runs (276 atoms): 571 to 1,566 s each on 16 vCPUs (AMD EPYC, Intel Xeon).", "r²SCAN relaxation of the stack in the DFT code, 10 runs (372 atoms): 154 to 785 s each on 16 vCPUs (AMD EPYC, Intel Xeon)."]}